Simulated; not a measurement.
{"formula": "Cu2Al2TeS3", "space_group": "C2", "property": "point defect", "of": {"defect": "Te on S's site", "site": ["S", "4c", 0.25, 0.2785, 0.7402]}, "method": {"name": "r²SCAN supercell at one k-point, searched from several starting structures in PBEsol, corrected for its size, and set against HSE06's band edges", "program": "VASP 6.6.1, with our DFT code for the band edges and the permittivity, and pydefect 0.10.1 for the correction"}, "notes": ["An electron that might trap itself beside it wasn't sought. Only the nearest neighbours are listed, so longer bonds may be left out.", "The remaining notes are on the crystal's structure and ground state.", "r²SCAN puts Cu's and Ag's filled d levels too high, so such a compound's gap is typically 0.6 to 1.1 eV too narrow, and can close."], "caution": "Some of these results are doubtful; see the notes after them.", "values": {"stable_charges": null, "transition_levels": null, "formation_energy_with_fermi_level_at_valence_band_top_eV": null, "formation_energy_with_fermi_level_in_mid_gap_eV": null}, "structure": {"cell": {"a": 12.073, "b": 5.477, "c": 5.485, "beta": 116.09}, "sites": [["Cu", "4c", 0.1373, 0, 0.8612], ["Al", "4c", 0.1321, 0.5441, 0.4006], ["Te", "2a", 0, 0.2658, 0], ["S", "2b", 0, 0.7727, 0.5], ["S", "4c", 0.25, 0.2785, 0.7402]], "relaxed_in": "r²SCAN", "starting_structure": "a calculated one from the Open Quantum Materials Database"}, "ground_state": {"method": "r²SCAN", "program": "our DFT code", "energy_above_hull_meV_per_atom": 46, "magnetic_order": "none"}, "notes_on_the_results": {"notes": ["Charges from +2 to −2 were calculated, in a supercell of 48 atoms whose images lie 10.2 Å apart. There, at one mean-value k-point, away from Γ, VASP relaxed 16 defect structures with PBEsol, and then, with r²SCAN, the best at each charge that the defect held. A relaxation stops, often at its first step in the second functional, once it is predicted to gain under 4 meV more in the first or 8 meV in the second, and that gain is counted. One that runs out of steps may have up to 50 meV left. The size correction (after Kumagai and Oba) uses a static permittivity of 8.5 to 9.1 by axis. Of two sites it is on the one that is lowest at a charge of 0, by 0.21 eV in PBEsol. Its other charges were started only there, and on another site its levels may differ.", "The band edges are HSE06's, by our DFT code, 2.4 eV apart. Aligned by the mean electrostatic potential, HSE06's valence-band top lies 0.73 eV below r²SCAN's, and its conduction-band bottom 0.03 eV above r²SCAN's, whose gap is 1.63 eV with the supercell's settings. These values leave out spin–orbit coupling, which hardly changes the ground state's gap. Unless it is said below, a deep level stays put while those edges move, so its depth changes by that edge's shift.", "The defect's levels aren't settled, since at a charge of −2 the whole cell rearranged. Started from the same rearrangement, the perfect supercell gains nothing that matters in PBEsol, so the rearrangement is the defect's own, and reaches too far for this cell.", "The study goes on without counting those runs of the defect, so none of the numbers below is settled. That leaves no calculated state at a charge of −2, though one there may be stable. It may lie far lower, so any formation energy below may be far too high, and any charge beyond those that were calculated is a guess. The states that are counted give no level in the gap.", "At a charge of 0, it has 2 Cu at 2.56 Å and 2 Al at 2.57 Å, where S had 2 Al at 2.29 Å and 2 Cu at 2.33 Å.", "Formation energy, not settled: 0.19 eV with the Fermi level in mid-gap (0.19 eV at the valence-band top and 0.19 eV at the conduction-band bottom), under the conditions of growth that favour the defect most, with chemical potentials, counted from the elements at 0 K, of −0.41 eV for Te and −1.50 eV for S, in equilibrium with solid CuAlS₂ from the Materials Project and solid CuAlTe₂ from the Materials Project. These energies put the crystal 46 meV per atom above its competing phases of other formulas, so it is taken as level with them, which narrows the chemical potentials' range or fixes them.", "At a charge of −2 at least one starting structure didn't settle, or rearranged the whole cell, and is left out.", "These further numbers aren't settled. A state at a charge of −2 isn't counted, since the whole cell rearranged. If it is counted, then by r²SCAN's own states, at +1, 0 and −2, the uncounted state at a charge of −2 misses being stable by 0.48 eV."], "on_the_method": {"known_error": "This sort of defect wasn't checked systematically, but donors' levels deeper than 0.1 eV were 0.4 eV from measured ones on average, and anion vacancies' 0.6 eV; formation energies were 0.5 eV off for Schottky and Frenkel pairs, nearly all in halides, and a like calculation of neutral oxygen vacancies was 0.8 eV off."}}, "run_times": {"this_property": ["Our DFT code, r²SCAN single point (8 atoms, 60 k-points): 9 s on 4 vCPUs (AMD EPYC).", "Our DFT code, HSE06 single point with band energies (8 atoms, 60 k-points, bands at 4 k-points): 75 s on 16 vCPUs (AMD EPYC).", "Our DFT code, r²SCAN single point with band energies (8 atoms, 128 k-points, bands at 4 k-points): 7 s on 4 vCPUs (AMD EPYC).", "Our DFT code, r²SCAN DFPT Γ-point phonons, permittivity and Born charges with their ground state (8 atoms, 96 k-points, further k-points of its own for the field's response): 49 s on 16 vCPUs (AMD EPYC).", "pydefect, finite-size charge corrections, 14 runs: 1 to 3 s each on 4 vCPUs (AMD EPYC), summing to 28 s.", "Its runs, timed or not, include those on the perfect crystal, and any on an element, but not those behind its hull of competing phases."]}}